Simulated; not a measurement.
{"formula": "ErNiGa4", "space_group": "Cmcm", "property": "electric field gradients and quadrupole couplings", "method": {"name": "r²SCAN", "program": "our DFT code", "known_error": "In our tests on 74 crystals, 83 quadrupole couplings of various elements lay typically 10% from the measured ones, and within 25% four times in five, though small ones can be far off."}, "notes": ["The gradients are for atoms at rest. Vzz is the tensor's principal value of largest size. A coupling is the size of eQVzz/h, for the isotope's tabulated quadrupole moment Q (Stone, IAEA, INDC(NDS)-0833, 2021). A site's number counts its element's sites in the structure's order.", "The gradient at Ni is less sure than the known error says. In our repeats of gradients over 0.3 × 10²¹ V/m² that passed our other checks, our DFT code's and VASP's sizes differed by over a quarter at 17 of 48 sites of Ni and 12 of 44 of Ir, against 4% of all others.", "In our tests on five metals of lanthanides with 4f in the core, each relaxed in both codes, our DFT code's and VASP's gradients at atoms other than the lanthanide and Pt differed by up to a quarter, and small ones and their asymmetries by more.", "Any hyperfine field from the 4f moments of Er is left out.", "The remaining notes are on the crystal's structure and ground state.", "Er is calculated as trivalent, with its 4f electrons held in the core, so their moment and levels are left out. Its PAW file is pslibrary's, regenerated with an added f projector that was set by agreement with VASP."], "caution": "Some of these results are doubtful; see the notes after them.", "values": {"sites": {"Er": {"Vzz_1e21_V_per_m2": null}, "Ni": {"Vzz_1e21_V_per_m2": -1.71, "asymmetry": 0.4, "isotope": "61Ni", "quadrupole_coupling_size_MHz": 6.71, "highest_NQR_line_MHz": 3.44}, "Ga1": {"Vzz_1e21_V_per_m2": 5.01, "asymmetry": 0.92, "Vzz_axis": "at 47° to its shortest bond (to Ga)", "isotope": "69Ga", "quadrupole_coupling_size_MHz": 20.7, "highest_NQR_line_MHz": 11.7}, "Ga2": {"Vzz_1e21_V_per_m2": -10.8, "asymmetry": 0.11, "Vzz_axis": "along b (towards a neighbouring Ni)", "isotope": "69Ga", "quadrupole_coupling_size_MHz": 44.5, "highest_NQR_line_MHz": 22.3}, "Ga3": {"Vzz_1e21_V_per_m2": 6.26, "asymmetry": 0.71, "Vzz_axis": "at 49° to its shortest bond (to Ni)", "isotope": "69Ga", "quadrupole_coupling_size_MHz": 25.9, "highest_NQR_line_MHz": 14.0}}}, "structure": {"cell": {"a": 4.036, "b": 15.022, "c": 6.534}, "sites": [["Er", "4c", 0, 0.3795, 0.25], ["Ni", "4c", 0, 0.7246, 0.25], ["Ga", "4a", 0, 0, 0], ["Ga", "4c", 0, 0.5701, 0.25], ["Ga", "8f", 0, 0.1852, 0.0518]], "relaxed_in": "r²SCAN", "starting_structure": "a calculated one from the Materials Project"}, "ground_state": {"method": "r²SCAN", "program": "our DFT code", "energy_above_hull_meV_per_atom": 7, "magnetic_order_without_4f_moments": "none"}, "notes_on_the_results": {"notes": ["In 10²¹ V/m², Vzz comes out as +10.3 (asymmetry 0.22) at Er. That isn't given as a value, since the 4f electrons are frozen as a round shell, which leaves out their own gradient.", "By Löwdin's projections, Ga1's p orbital along the axis of Vzz holds 0.60 electrons, and the two across it 0.73 each on average; Ga2's p orbital along the axis of Vzz holds 0.83 electrons, and the two across it 0.63 each on average; Ga3's p orbital along the axis of Vzz holds 0.68 electrons, and the two across it 0.81 each on average. These counts move charge from anions to cations, so they compare only between sites with like neighbours, and to about 0.03 electron. In our tests an imbalance of under 0.2 electron followed the gradient poorly.", "At Ni, a coarser mesh of k-points may change the gradient by up to a quarter, or by 0.04 × 10²¹ V/m² where it is small.", "Where the asymmetry is near 1, Vzz's sign and axis say little."]}, "run_times": {"this_property": ["Our DFT code, r²SCAN single point with electric field gradients, 2 runs (12 atoms): 12 s (480 k-points) and 23 s (1,080 k-points) on 16 vCPUs (AMD EPYC).", "Our DFT code, r²SCAN single point (12 atoms, 480 k-points): 19 s on 16 vCPUs (AMD EPYC).", "Together these used 14 vCPU-minutes."]}}